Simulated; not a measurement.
{"formula": "LaThN2I", "space_group": "P2_1/m", "property": "relaxed structure and formation energy", "method": {"name": "r²SCAN+rVV10", "program": "our DFT code"}, "notes": ["A learned potential took the relaxation's first steps, and DFT finished it. No distortion of lower symmetry was looked for, except any that an order of spins or orbitals brings, so the crystal may be unstable against one.", "The values with spin–orbit coupling rest on a further run, with no atom moved. All the others leave it out. In our tests on ThN and ThTe, the coupling raised the formation energy by 0.01 eV per atom in our DFT code, but by 0.06 and 0.03 in VASP.", "The hull is built from a list of measured and predicted phases of these elements, in the same method. Most of those were relaxed by a learned potential and then loosely by DFT, which in a few left the potential's cell as it was.", "In our tests the cohesive energies of Th to Cm missed by up to 1 eV per atom.", "A label such as N1 counts that element's sites, in the structure's order.", "Thorium has no stable isotope, so this crystal is radioactive.", "The gap in r²SCAN+rVV10 is typically 20 to 30% too narrow, by our tests."], "structure": {"cell": {"a": 7.46, "b": 4.282, "c": 8.322, "beta": 105.96}, "sites": [["La", "2e", 0.1529, 0.25, 0.4177], ["Th", "2e", 0.1426, 0.25, 0.9066], ["N", "2e", 0.9845, 0.25, 0.112], ["N", "2e", 0.9955, 0.25, 0.633], ["I", "2e", 0.5429, 0.25, 0.2542]], "relaxed_in": "r²SCAN+rVV10", "before_relaxation": {"source": "a calculated one from the Alexandria database", "space_group": "P2_1/m", "cell": {"a": 7.581, "b": 4.304, "c": 8.364, "beta": 105.58}, "sites": [["La", "2e", 0.1495, 0.25, 0.4164], ["Th", "2e", 0.1401, 0.25, 0.9056], ["N", "2e", 0.9853, 0.25, 0.1125], ["N", "2e", 0.9959, 0.25, 0.6327], ["I", "2e", 0.5409, 0.25, 0.2516]]}}, "values": {"formation_energy_eV_per_atom": -1.914, "energy_above_hull_meV_per_atom": 10, "cohesive_energy_eV_per_atom": 6.24, "band_gap_eV": 2.37, "gap_is_direct": false, "least_direct_gap_eV": 2.57, "density_g_per_cm3": 6.83, "volume_Å3_per_atom": 25.56, "magnetic_order": "none", "formation_energy_with_spin_orbit_eV_per_atom": -1.908, "band_gap_with_spin_orbit_eV": 2.35, "least_direct_gap_with_spin_orbit_eV": 2.52, "dimensions_of_bonding": 3, "is_polar": false, "nearest_neighbours_Å": {"Th–N": 2.24, "La–N": 2.39, "La–I": 3.53}, "neighbours": {"La": "4 N (2 at 2.39, 1 at 2.40 and 1 at 2.51 Å), 3 I (1 at 3.53 and 2 at 3.71 Å), 2 La at 3.66 Å and 2 Th at 3.67 Å [1 more I at 4.38 Å]", "Th": "4 N (1 at 2.24 and 3 at 2.33 Å), 3 I (1 at 3.54 and 2 at 3.69 Å), 2 Th at 3.65 Å and 2 La at 3.67 Å", "N1": "3 Th at 2.33 Å and 1 La at 2.51 Å", "N2": "1 Th at 2.24 Å and 3 La (2 at 2.39 and 1 at 2.40 Å)", "I": "3 La (1 at 3.53 and 2 at 3.71 Å) and 3 Th (1 at 3.54 and 2 at 3.69 Å)"}, "lowest_mixture_of_other_formulas": [{"formula": "ThNI", "space_group": "P4/nmm", "share_of_atoms": 0.6, "formation_energy_eV_per_atom": -2.06, "structure_is_from": "the Materials Project"}, {"formula": "LaN", "space_group": "I4mm", "share_of_atoms": 0.4, "formation_energy_eV_per_atom": -1.593, "structure_is_from": "our own calculations"}], "energy_above_that_mixture_meV_per_atom": -41}, "notes_on_the_results": {"notes": ["Through its 4 N and 3 I, La shares a face with 1 Th, edges with 6 La and 3 Th, and corners with 6 Th. Through its 4 N and 3 I, Th shares a face with 1 La, edges with 3 La and 6 Th, and corners with 6 La.", "The formation energy is relative to double hcp La, fcc Th, N₂ molecules and solid I₂.", "The crystal lies 10 meV per atom above another structure of this formula, one from our own calculations in space group I4mm. That structure has a formation energy of −1.925 eV per atom and 23.9 Å³ per atom, and is listed with 5 atoms in its primitive cell. On its own mesh of k-points, that structure's gap is 2.2 eV in r²SCAN+rVV10.", "The LaN in the mixture lies 10 meV per atom below a measured form, which is in space group Fm-3m (COD 1537959).", "The relaxed crystal is itself among the listed phases, one from Alexandria.", "No moments survive from a start with parallel spins.", "The band gap is indirect, from a point near k = (0.03, 0.32, −0.48) to the zone-boundary point k = (0.5, 0.5, 0). The least direct gap lies at a point near k = (0.5, 0.38, −0.5). Here k is in the reciprocal axes of the conventional cell."], "on_the_method": {"known_error": "On compounds with a large volume per atom in our tests, it missed measured formation enthalpies by 0.06 eV per atom and volumes by 1.7% on average. Its competing phases and elements may have used any of our builds. Put on one zero, their energies agreed within 0.13 meV per atom in nine of ten, but about one magnetic run in fifty ended in another state."}}, "run_times": {"relaxation_and_ground_state": ["The learned potential PET-MAD, first guess at the structure, which DFT may not use (10 atoms): 19 s on 4 vCPUs (AMD EPYC).", "Our DFT code, r²SCAN+rVV10 single point, 2 runs (10 atoms): 11 s (24 k-points) and 45 s (36 k-points, spin-polarised) on 4 vCPUs (Intel Xeon).", "Our DFT code, r²SCAN+rVV10 single point (10 atoms, 160 k-points): 8 s on 16 vCPUs (Intel Xeon).", "Our DFT code, r²SCAN+rVV10 relaxation (10 atoms, 36 k-points, 6 steps): 12 s on 16 vCPUs (Intel Xeon).", "Our DFT code, r²SCAN+rVV10 single point with band energies (10 atoms, 36 k-points, bands at 102 k-points): 9 s on 16 vCPUs (Intel Xeon).", "Our DFT code, r²SCAN+rVV10 single point with band energies, 3 runs (10 atoms, 36 k-points): from 15 s (bands at 9 k-points) to 25 s (bands at 30 k-points) on 4 vCPUs (Intel Xeon), summing to 61 s.", "Our DFT code, r²SCAN+rVV10+SOC single point with band energies (10 atoms, 24 k-points, bands at 14 k-points): 14 s on 16 vCPUs (Intel Xeon).", "Together these used 21 vCPU-minutes."]}}